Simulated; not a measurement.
{"formula": "Cs3Sr2PaS6", "space_group": "C2/m", "property": "spin–orbit splittings at the band edges", "method": {"name": "r²SCAN with spin–orbit coupling", "program": "dft", "known_error": "In our tests on 11 semiconductors with no atom heavier than tellurium, r²SCAN's split-off energies were typically 5% under the measured ones (in Carrier and Wei, arXiv:cond-mat/0403409), while its gaps are usually too narrow, and its spin splittings have had only one test against measurement (Sakano et al., arXiv:1205.3005)."}, "notes": ["The bands, and so the gap, were made self-consistent with spin–orbit coupling, with no atom moved.", "The crystal has an inversion, which with time reversal keeps every level twofold, so no band's spins are split.", "Coordinates of k are in the reciprocal axes of the conventional cell.", "The remaining notes are on the crystal's structure and ground state.", "Few compounds of Pa have been made, so a missing competing phase is likelier than usual.", "The gap in r²SCAN+rVV10 is typically 20 to 30% too narrow, by our tests.", "With spin–orbit coupling a gap in r²SCAN+rVV10 is usually too narrow, so it needn't be nearer the real one than the gap without."], "structure": {"cell": {"a": 7.394, "b": 12.775, "c": 8.352, "beta": 107}, "sites": [["Cs", "2a", 0, 0, 0], ["Cs", "4g", 0, 0.3244, 0], ["Sr", "4h", 0, 0.1658, 0.5], ["Pa", "2d", 0, 0.5, 0.5], ["S", "4i", 0.2648, 0, 0.6915], ["S", "8j", 0.2124, 0.3498, 0.6869]], "relaxed_in": "r²SCAN+rVV10", "starting_structure": "a calculated one from the Alexandria database"}, "values": {"r²SCAN_gap_without_the_coupling_eV": 2.39, "r²SCAN_gap_with_the_coupling_eV": 2.26, "valence_top_at": "near k = (0.13, 1, 0.33)", "conduction_bottom_at": "zone-boundary point k = (0, 1, 0.5)", "valence_spin_splitting_meV": 0, "valence_spin_splitting_coefficient_α_eV_Å": 0, "conduction_spin_splitting_meV": 0, "conduction_spin_splitting_coefficient_α_eV_Å": 0}, "ground_state": {"method": "r²SCAN+rVV10", "program": "dft", "energy_above_hull_meV_per_atom": 0, "magnetic_order": "none"}, "notes_on_the_results": {"notes": ["Without the coupling, neither edge is a threefold level that lies clear of the other bands, so no split-off energy is given."]}, "run_times": {"this_property": ["r²SCAN single point, 2 runs (12 atoms): 11 s (3×3×3 k-mesh) and 24 s (100 k-points) on 4 vCPUs (Intel Xeon).", "r²SCAN single point with band energies, 2 runs (12 atoms, 3×3×3 k-mesh): 15 s (bands at 77 k-points) and 15 s (bands at 64 k-points) on 16 vCPUs (Intel Xeon).", "r²SCAN single point with band energies (12 atoms, 3×3×3 k-mesh, bands at 10 k-points): 13 s on 4 vCPUs (Intel Xeon).", "r²SCAN+SOC single point with band energies (12 atoms, 3×3×3 k-mesh, with a search for the band edges over many further k-points): 21 s on 16 vCPUs (Intel Xeon).", "Together these used 17 vCPU-minutes."]}}